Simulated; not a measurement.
{"formula": "NiAl", "space_group": "Pm-3m", "property": "the elastic constants, and the bulk, shear and Young's moduli", "method": {"name": "small strains, starting from the crystal as relaxed in revPBE+D3", "program": "our DFT code", "run_in": "revPBE+D3", "as_run": ["Our DFT code strained the relaxed crystal, in revPBE+D3."], "in_general": "The cell is strained slightly along each independent direction, its atoms are relaxed, and the elastic constants are read from the stresses, in the ground state's own method and magnetic order. The moduli are Hill's means for a dense polycrystal at 0 K. They say how a perfect crystal gives at first, and nothing of when it yields or breaks. Our DFT code, VASP or ABINIT gives the forces and stresses, and our own scripts fit the constants to them. Outside our DFT code they also relax the atoms, and they correct VASP's stress for its cutoff."}, "notes": ["Our DFT code strained the relaxed crystal, in revPBE+D3."], "caution": "Some of these results are doubtful; see the notes after them.", "values": {"bulk_modulus_in_GPa": 180, "shear_modulus_in_GPa": 89, "Young's_modulus_in_GPa": 230}, "structure": {"cell": {"a": 2.841}, "sites": [["Ni", "1a", 0, 0, 0], ["Al", "1b", 0.5, 0.5, 0.5]], "relaxed_in": "revPBE+D3", "starting_structure": "a measured one from the Crystallography Open Database"}, "notes_on_the_results": {"notes": ["Elastic constants in GPa (atoms relaxed under strains of about 2%): C₁₁ = 238, C₁₂ = 152, C₄₄ = 145.", "A polycrystal, by Hill's mean: bulk modulus 180 GPa, shear modulus 89.2 GPa, Young's modulus 230 GPa, Poisson's ratio 0.29. The crystal is so anisotropic that the mean is only a rough guide, since Reuss's and Voigt's bounds put the shear modulus between 74.3 and 104 GPa."]}, "run_times": {"this_calculation": ["Our DFT code, revPBE+D3 relaxation in a fixed cell for the elastic constants, 2 runs (2 atoms, 29×29×29 k-mesh, 1 step): 4 to 9 s each on 16 vCPUs."]}}